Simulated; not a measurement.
{"formula": "Cs2W3O9(TeO3)", "space_group": "P6_3", "property": "the electronic and static permittivities, Born charges and optical vibrations at Γ", "method": {"name": "the dielectric response, starting from the crystal as relaxed in LDA", "program": "our DFT code", "run_in": "LDA", "as_run": ["Our DFT code calculated the response to a field and the vibrations at Γ by perturbation theory in LDA, for the relaxed crystal."], "by_quantity": ["birefringence: LDA, of the electrons alone, at long wavelengths; in size", "refractive index: LDA, of the electrons alone, at long wavelengths"], "in_general": "Perturbation theory gives the electronic permittivity and, except in most magnets, the Born charges. Where it can't take the ground state's functional, another stands in. Harmonic vibrations give the ions' part. Against measurements, r²SCAN's electronic permittivity was typically 5% off (HSE06's 2%), at worst 31% high or 66% low, and the top frequency 3%. Across 120 crystals, r²SCAN's static permittivity was typically 4% off below 20, and 21% above. Our DFT code gives the electrons' response and force constants. A repeat uses VASP. Our own scripts take slopes where runs give only forces or Berry phases, impose symmetry and sum rules, find the modes, and apply Gonze and Lee's formulas."}, "notes": ["Our DFT code calculated the response to a field and the vibrations at Γ by perturbation theory in LDA, for the relaxed crystal."], "structure": {"cell": {"a": 7.282, "c": 11.936}, "sites": [["Cs", "2b", "1/3", "2/3", 0], ["Cs", "2b", "1/3", "2/3", 0.3588], ["W", "6c", 0.1497, 0.3377, 0.6609], ["Te", "2a", 0, 0, 0.4152], ["O", "6c", 0.091, 0.5492, 0.6245], ["O", "6c", 0.1215, 0.2478, 0.1715], ["O", "6c", 0.1249, 0.8638, 0.4941], ["O", "6c", 0.1946, 0.3823, 0.8054]], "relaxed_in": "LDA", "starting_structure": "a measured one from the Crystallography Open Database"}, "values": {"electronic_permittivity": 4.78, "static_permittivity": 25.0, "refractive_index": 2.187, "birefringence": 0.137, "lowest_optical_vibration_at_Γ_in_cm⁻¹": 23, "highest_vibration_at_Γ_without_the_longitudinal_shift_in_cm⁻¹": 971, "highest_vibration_at_Γ_with_the_longitudinal_shift_in_cm⁻¹": 971}, "notes_on_the_results": {"notes": ["Electronic permittivity ε∞, with the ions held: 4.98 in the plane of a and b and 4.39 along c, with a mean of 4.78. Well below the gap and above the vibrations, the mean gives a refractive index of 2.187, and the birefringence is 0.137, with the lower index for a field along c.", "Born charges in e, as means over directions, with their range over an element's sites: Cs +1.46 to +1.54, W +7.80, Te +4.21, O −3.08 to −2.00.", "Static permittivity, with the ions free and the cell held: 30.5 in the plane of a and b and 14.0 along c, with a mean of 25.0. Of the 20.2 that the ions add to the mean, 5.32 comes from the vibration at 171 cm⁻¹ (kinetic energy 54% O and 43% W), 2.81 from that at 95 cm⁻¹ (40% W, 39% Te and 17% O) and 1.91 from that at 222 cm⁻¹ (84% O). The lowest vibration that adds 0.1 or more is at 43 cm⁻¹ (87% Cs), and adds 1.21. The polar vibrations' mean frequency, weighted by what each adds and taken over inverse squares, is 107 cm⁻¹.", "Optical vibrations at Γ, without the longitudinal shift, run from 23 to 971 cm⁻¹, and number 105. The lowest one's kinetic energy is 57% Cs, 25% W and 12% O, and the highest one's 99% O. With the field that a long polar wave brings, the highest frequency in any direction is 971 cm⁻¹."]}, "run_times": {"this_calculation": ["Our DFT code, LDA DFPT Γ-point phonons, permittivity and Born charges with their ground state (36 atoms, 48 k-points, 48-point k-mesh for the density and further k-points of its own for the field's response): 9.4 min on 16 vCPUs (Intel Xeon)."]}}